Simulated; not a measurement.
{"formula": "ScCrV2O6", "space_group": "P1", "property": "electronic permittivity and Born charges", "method": {"name": "HSE06 perturbation theory, with the ions held, on the structure from r²SCAN+U (U = 1 eV on Cr and 1 eV on V), in its magnetic order", "program": "dft", "known_error": "In our tests of HSE06 on 15 magnetic insulators, beside four in which it gave no value or didn't finish, the electronic permittivity was typically 6% from the measured one, and no crystal's mean error was much over 10%, except in two compounds of Eu, whose values were 20 and 51% too high."}, "notes": ["The indices and the reflectance, at normal incidence, hold well below the gap and above the vibrations, and the polarisability is by Clausius and Mossotti's relation. A single permittivity is a mean over directions, and the single index and the reflectance follow from the mean electronic permittivity. The principal indices are listed lowest first, and the birefringence is their spread.", "Tensors have x along a and y in the plane of a and b, and a Born tensor is that of the atom at its site's listed position, with a row for each direction of the field. An element's sites are numbered in the structure's order.", "The structure's stability wasn't tested in HSE06.", "The remaining notes are on the crystal's structure and ground state.", "In our tests on oxides, the gap in r²SCAN with a U missed measured ones by 0.5 eV on average, and was about as often too wide as too narrow.", "r²SCAN+U can choose the wrong magnetic order, or give one to a crystal that really has none.", "With a U, an order of the d orbitals can distort a crystal far more than it really does."], "caution": "Some of these results are doubtful; see the notes after them.", "values": {"electronic_permittivity": 5.04, "refractive_index": 2.25, "principal_refractive_indices": [2.216, 2.235, 2.285], "birefringence": 0.068, "reflectance_below_the_gap": 0.147, "electronic_polarisability_Å3_per_formula_unit": 14.3, "electronic_permittivity_tensor": [[5.15, -0.09, 0.06], [-0.09, 5.05, -0.04], [0.06, -0.04, 4.93]], "born_charges_e": [{"site": "Sc", "mean": 4.11, "tensor": [[4.2, -0.04, 0.05], [-0.05, 4.08, -0.01], [-0.06, -0.03, 4.05]]}, {"site": "Cr", "mean": 3.31, "tensor": [[3.38, 0.12, -0.07], [0.05, 3.47, -0.09], [0.03, -0.01, 3.06]]}, {"site": "V1", "mean": 3.63, "tensor": [[3.52, 0.03, 0.06], [-0.48, 3.5, -0.19], [-0.06, -0.41, 3.88]]}, {"site": "V2", "mean": 3.52, "tensor": [[3.97, -0.59, 0.04], [-0.04, 3.64, 0.49], [0.26, 0.31, 2.94]]}, {"site": "O1", "mean": -2.42, "tensor": [[-2.71, -0.03, -0.13], [0.12, -2.33, -0.8], [-0.1, -0.71, -2.21]]}, {"site": "O2", "mean": -2.47, "tensor": [[-2.53, -0.11, -0.67], [-0.36, -2.52, 0.2], [-0.97, 0.46, -2.36]]}, {"site": "O3", "mean": -2.34, "tensor": [[-2.15, 0.07, -0.66], [0.12, -2.63, 0.53], [-0.66, 0.7, -2.24]]}, {"site": "O4", "mean": -2.46, "tensor": [[-2.73, 0.14, -0.07], [0.18, -2.29, -0.66], [-0.05, -0.81, -2.38]]}, {"site": "O5", "mean": -2.42, "tensor": [[-2.32, 0.26, 0.55], [0.24, -2.55, 0.36], [0.75, 0.31, -2.38]]}, {"site": "O6", "mean": -2.47, "tensor": [[-2.63, 0.14, 0.88], [0.21, -2.4, 0.17], [0.85, 0.18, -2.37]]}]}, "structure": {"cell": {"a": 5.076, "b": 5.089, "c": 5.47, "alpha": 90.7, "beta": 117.23, "gamma": 119.34}, "sites": [["Sc", "1a", 0, 0, 0], ["Cr", "1a", 0.9767, 0.4901, 0.4682], ["V", "1a", 0.5745, 0.2934, 0.8683], ["V", "1a", 0.5851, 0.7991, 0.3888], ["O", "1a", 0.0801, 0.891, 0.6669], ["O", "1a", 0.0946, 0.6878, 0.1859], ["O", "1a", 0.4634, 0.575, 0.6787], ["O", "1a", 0.4947, 0.4118, 0.1834], ["O", "1a", 0.7668, 0.0966, 0.1741], ["O", "1a", 0.7726, 0.1966, 0.6693]], "relaxed_in": "r²SCAN+U (U = 1 eV on Cr and 1 eV on V)", "starting_structure": "a calculated one from the Alexandria database"}, "ground_state": {"method": "r²SCAN+U", "program": "dft", "energy_above_hull_meV_per_atom": 34, "magnetic_order": "antiferromagnetic"}, "notes_on_the_results": {"notes": ["Where the gap without exact exchange is narrow or closed, as it is here, HSE06's electronic permittivity can be far off.", "The remaining notes are on the crystal's structure and ground state.", "The crystal's relaxation began in space group R3 with 10 atoms in the primitive cell, and didn't keep that symmetry.", "Against the structure on which the magnetic orders were first compared, the lowest one's relaxation strains the crystal by up to 1.2% and shifts atoms by up to 0.06 Å."]}, "run_times": {"this_property": ["HSE06 single point (20 atoms, 48 k-points, spin-polarised): 46 min on 16 vCPUs (Intel Xeon).", "HSE06 DFPT permittivity and Born charges with their ground state (20 atoms, 48 k-points, further k-points of its own for the field's response, spin-polarised): 14 min on 32 vCPUs (AMD EPYC).", "Together these used 20 vCPU-hours."]}}